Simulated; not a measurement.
{"title": "an adsorbed TaCl₄ taking Cl from the terrace, and leaving as TaCl₅, on Ta(110) with 6 Cl on the cell's terrace", "sort": "a metal adatom's uptake of a ligand, and its desorption", "process": "chemical etching, by neutral molecules or atoms in a vacuum, with no ions, light or solvent", "equation": "*TaCl₄ + *Cl → TaCl₅(g)", "notation": "A star marks an atom or group that is bound to the metal, and (g) one molecule in the gas. The adatom is written with every ligand that touches it, whether or not that also touches the terrace.", "surface": "Ta(110), with one Ta adatom as *TaCl₄, and 6 further Cl on the terrace in each cell (4.9 per nm²). A learned potential relaxed 240 arrangements, and DFT 3 of the lowest that have just those ligands on the adatom, a further Cl near it and a whole terrace. The lowest that kept those ligands and the terrace in DFT is used, and another form may be lower.", "series": [{"series": "A metal's adatom takes a ligand from the terrace and desorbs (the element that it takes: Cl; the atoms of that element that it already has: 4; its other ligands, which are O atoms: 0; the atoms of that element on the cell's terrace: 6)", "what_changes": "the metal and its face", "here": "Ta on Ta(110)"}, {"series": "A metal's adatom takes a ligand from the terrace and desorbs (the metal and its face: Ta on Ta(110); the element that it takes: Cl; its other ligands, which are O atoms: 0; the atoms of that element on the cell's terrace: 6)", "what_changes": "the atoms of that element that it already has", "here": 4}, {"series": "A metal's adatom takes a ligand from the terrace and desorbs (the metal and its face: Ta on Ta(110); the element that it takes: Cl; the atoms of that element that it already has: 4; its other ligands, which are O atoms: 0)", "what_changes": "the atoms of that element on the cell's terrace", "here": 6}], "method": {"slab": "The slab was cut from the bulk crystal, with 4 atomic layers. The lowest 2 are held at the bulk's places. For this record DFT relaxed all but the 32 held atoms of the slab's 75 (Ta₆₅Cl₁₀), in a periodic cell of 11.41 by 11.41 Å at 109° (1.23 nm²) that is 22.5 Å high.", "dft": "Plane-wave PAW DFT, with a cutoff of 510 eV (around which the plane waves fade out), a 3×3 mesh of k-points shifted from Γ by 0.5 and 0.5 of a step, Gaussian smearing of 0.2 eV and a dipole correction. Each gas is one molecule in a box, at the same cutoff. Structures were converged on r²SCAN+rVV10's own forces, to 0.03 eV/Å unless a doubt says otherwise, by our optimiser, in which a learned potential only chooses the next point. Each energy is then a single point with a search for lower electronic states, magnetic ones included. The values in rev-vdW-DF2 and RPBE are such single points on r²SCAN+rVV10's structures, and not those methods' own minima or saddles. RPBE has no dispersion term, so can put a state that dispersion binds, as it does a large adsorbed molecule, far too high.", "search": "Paths were searched with the potential PET-MAD (PET-MAD-S 1.6, learned from r²SCAN without spin), with D3(BJ) added. From 4 choices of reacting atoms it relaxed 240 poses with the bonds half made, tried to climb from 0 of them to saddles, and drove the bonds from 78 other starts, and found 0 paths. The choices were of these sorts: with Cl pulled along the terrace; with Cl pulled off the terrace. One of the lowest paths was then tried in DFT. A path, or another reaction altogether, may exist. Beside those counts, a second search from 20 new starts, with another learned potential, offered DFT one further path.", "zero_point_terms": "They are harmonic, from the vibrations of 9 atoms at and around the reacting bonds, with all the others held.", "warnings": "The optimiser's points go through the program's interface for dynamics, which can warn of a trajectory's energy whenever the search jumps to an unrelated structure. A real change of electronic state at a given structure shows against its single point, and is then listed as a doubt."}, "known_errors": ["This sort of step hasn't been checked against measurements. In a related check of 14 measured bonds of H, O, Cl and I atoms to metals, r²SCAN+rVV10 overbound by a mean 12% (28% in the four with a halogen), where RPBE erred by 5%.", "In 25 such steps whose site and path were searched again, from other seeds and harder, the barrier moved by a mean 0.09 eV (16%). It fell by 0.1 to 0.2 eV in four, and rose by 0.1 to 0.5 eV in six. ", "Energies are electronic ones, extrapolated to no smearing, with no zero-point, thermal or entropy terms and no spin–orbit coupling. They hold for this slab and coverage, and the slab's size wasn't varied for this case.", "The adatom stands for one that a step edge, an ion or earlier etching has supplied, and the cost of making it isn't included. Real metals often etch through a thicker reacted layer, or as dimers and trimers, which weren't calculated."], "doubts": ["Some of these results are doubtful; see the notes after them."], "reacting_bonds": {"mechanism_searched": "The adatom binds one more Cl, which may also stay bound to the terrace. The path ends at the adsorbed TaCl₅, if that has a minimum, and the desorption is then given only as an energy.", "bonds_to_form": ["Ta65–Cl71"], "bonds_free_to_break_or_stay": ["Ta57–Cl71", "Ta62–Cl71"]}, "outcome": "No path for this step was found, so the barrier is unknown. The search ended thus: “It reacted in another way first.” The product is the lowest that a separate search with the potential found, relaxed by DFT.", "values": [{"quantity": "barrier", "definition": "No path was found.", "eV": null}, {"quantity": "reaction energy", "definition": "The energy of the products apart less that of the surface before the step. It's negative where the step releases energy. The surface after is the lowest of 3 relaxed forms.", "eV": {"r²SCAN+rVV10": 5.33, "rev-vdW-DF2": 4.62, "RPBE": 2.26}, "agreement": "The slab's 2 methods with dispersion agree on the sign, and span 0.71 eV, or 13% of r²SCAN+rVV10's value. RPBE, without dispersion, has the same sign as r²SCAN+rVV10.", "zero_point_term_to_add_eV": {"r²SCAN+rVV10": -0.01}}, {"quantity": "reaction energy to the lowest adsorbed product found", "definition": "The energy of the lowest adsorbed product of a separate search, to which no path was calculated, less that of the surface before the step. In it the adatom is on 4 terrace atoms, and has Cl at 2.39 Å (clear of the terrace), Cl at 2.53 Å (on 3 terrace atoms), Cl at 2.53 Å (on 3 terrace atoms), Cl at 2.53 Å (on 3 terrace atoms) and Cl at 2.53 Å (on 3 terrace atoms).", "eV": {"r²SCAN+rVV10": 0.82, "rev-vdW-DF2": 0.89, "RPBE": 0.9}, "agreement": "The slab's 2 methods with dispersion agree on the sign, and span 0.07 eV, or 9% of r²SCAN+rVV10's value. RPBE, without dispersion, has the same sign as r²SCAN+rVV10."}, {"quantity": "desorption energy from the lowest adsorbed product found", "definition": "The energy of the products apart less that of this adsorbed product. No barrier to it was searched for.", "eV": {"r²SCAN+rVV10": 4.51, "rev-vdW-DF2": 3.73, "RPBE": 1.36}, "agreement": "The slab's 2 methods with dispersion agree on the sign, and span 0.78 eV, or 17% of r²SCAN+rVV10's value. RPBE, without dispersion, has the same sign as r²SCAN+rVV10."}], "notes": ["In the surface after the step the other adsorbed Cl atoms are in the lowest arrangement that was relaxed for this record, so the energies to the gas include their rearranging."], "states": {"about": "All of these are r²SCAN+rVV10's, unless a key names another method. An atom's number is its place in the cell, and a bonded neighbour is any atom within about 1.3 times the sum of the covalent radii, which at a saddle can be a mere contact. Energies count from the surface before the step, with any arriving gas far away. Where a molecule has no bound empty level, its LUMO is a state of its box. A d band's centre is taken from 10 eV below the Fermi level to 5 eV above. The dipole is the whole cell's, and is positive where its positive end is on top.", "in_order": [{"state": "the surface before the step", "is": "a minimum", "energy_eV": 0.0, "lengths_Å": {"Ta65–Cl71": 5.07, "Ta57–Cl71": 2.57, "Ta62–Cl71": 2.6}, "bonded_neighbours_Å": {"Ta57": "Cl71 2.57, Cl72 2.95, 10 Ta at 2.77 to 3.35", "Ta62": "Cl73 2.56, Cl71 2.60, 10 Ta at 2.78 to 3.39", "Ta65": "Cl66 2.42, Cl67 2.42, Cl68 2.44, Cl69 2.84, Ta49 2.69, Ta54 2.76, Ta53 3.02, Ta50 3.09", "Cl71": "Ta58 2.56, Ta57 2.57, Ta62 2.60"}, "bader_charges_e": {"Ta57": 0.24, "Ta62": 0.28, "Ta65": 1.01, "Cl71": -0.7}, "work_function_eV": 4.09, "d_band_centres_from_the_fermi_level_eV": {"Ta57": 0.54, "Ta62": 0.5, "Ta65": 0.22}, "dipole_e_Å": 0.61}, {"state": "the surface after the step", "is": "a minimum", "bonded_neighbours_Å": {"Ta57": "Cl70 2.51, 10 Ta at 2.72 to 3.54", "Ta62": "Cl75 2.61, Cl72 2.90, 10 Ta at 2.78 to 3.46"}, "bader_charges_e": {"Ta57": 0.1, "Ta62": 0.22}, "work_function_eV": 4.35, "dipole_e_Å": 0.47}, {"state": "the leaving gas", "is": "a molecule of TaCl₅", "lengths_Å": {"Ta65–Cl71": 2.32}, "bonded_neighbours_Å": {"Ta65": "Cl67 2.27, Cl68 2.27, Cl69 2.27, Cl66 2.32, Cl71 2.32", "Cl71": "Ta65 2.32"}, "bader_charges_e": {"Ta65": 2.56, "Cl71": -0.54}, "homo_lumo_gap_eV": {"r²SCAN+rVV10": 3.79}}]}, "structures": {"about": "Positions in Å of the reacting groups and the atoms that hold them, with the vacuum along +z. The minima and saddles are r²SCAN+rVV10's. The slab is periodic in its plane, so two bonded atoms may be printed a cell apart.", "the surface before the step": "Ta49 3.81 5.32 12.82; Ta50 2.92 7.94 13.09; Ta52 4.78 2.63 12.92; Ta53 6.66 5.36 12.99; Ta54 5.74 8.04 13.02; Ta57 9.50 5.33 12.98; Ta58 8.54 8.09 12.83; Ta62 -0.01 8.10 13.04; Ta64 1.92 2.73 13.08; Ta65 4.77 6.46 15.07; Cl66 2.82 7.75 15.69; Cl67 6.71 5.09 15.54; Cl68 6.18 8.40 15.49; Cl69 3.57 3.89 14.94; Cl71 9.79 7.11 14.83", "the surface after the step": "Ta49 -7.54 5.43 12.99; Ta50 2.96 8.13 12.86; Ta52 -6.59 2.69 12.86; Ta53 -4.76 5.35 12.87; Ta54 -5.74 7.95 12.92; Ta57 -1.86 5.49 12.92; Ta58 -2.84 8.09 12.89; Ta62 -0.06 8.02 13.00; Ta64 1.85 2.62 12.97"}, "notes_on_the_results": {"doubts": ["The program warned of the electronic state or energy of the lowest adsorbed product (density in vacuum)."]}, "run_times": ["search for an adatom's site with the learned potential PET-MAD and D3(BJ), 2 runs (75 atoms): 307 to 464 s each on 16 vCPUs (AMD EPYC).", "r²SCAN+rVV10 relaxation, with the learned potential PET-MAD choosing the steps, 10 runs (69 to 75 atoms): 238 to 585 s each on 16 vCPUs (AMD EPYC, Intel Xeon, Intel Xeon 6975P-C).", "r²SCAN+rVV10 single point, with a search for lower electronic states, 10 runs (69 to 75 atoms): 1,144 to 2,756 s each on 16 vCPUs (AMD EPYC, Intel Xeon).", "r²SCAN+rVV10 relaxations of a molecule in the DFT code, from several shapes and spins (6 atoms): 78 s on 8 vCPUs (AMD EPYC).", "starts for a second search with the learned potential PET-MAD and D3(BJ), 3 runs (75 atoms): 189 to 336 s each on 8 vCPUs (AMD EPYC, Intel Xeon).", "searches for saddles and their ends with a learned potential, and not DFT, 3 runs (75 atoms): 72 to 109 s each on one shared H100.", "search for the step's paths with the learned potential PET-MAD and D3(BJ), 3 runs (75 atoms): 2,174 to 4,677 s each on 16 vCPUs (AMD EPYC, Intel Xeon).", "single points on a second search's paths with the learned potential PET-MAD and D3(BJ), 2 runs (75 atoms): 38 to 60 s each on 4 vCPUs (AMD EPYC).", "r²SCAN+rVV10 search for saddles and their ends in the DFT code, with the learned potential PET-MAD choosing the steps, 2 runs (75 atoms): 1,633 to 2,095 s each on 16 vCPUs (AMD EPYC).", "search for the lowest product with the learned potential PET-MAD and D3(BJ) (75 atoms): 92 s on 16 vCPUs (AMD EPYC).", "relaxations with the learned potential PET-MAD and D3(BJ) (69 atoms): 206 s on 8 vCPUs (AMD EPYC).", "r²SCAN+rVV10 relaxation of a molecule in the DFT code, with the learned potential PET-MAD choosing the steps, 2 runs (6 atoms): 55 to 56 s each on 8 vCPUs (Intel Xeon).", "r²SCAN+rVV10 single point of a molecule in the DFT code, with a search for lower electronic states, 2 runs (6 atoms): 107 s each on 8 vCPUs (Intel Xeon).", "rev-vdW-DF2 single point of a molecule in the DFT code, with a search for lower electronic states (6 atoms): 63 s on 8 vCPUs (Intel Xeon).", "RPBE single point of a molecule in the DFT code, with a search for lower electronic states (6 atoms): 38 s on 8 vCPUs (Intel Xeon).", "rev-vdW-DF2 single point, with a search for lower electronic states, 3 runs (69 to 75 atoms): 600 to 1,185 s each on 16 vCPUs (AMD EPYC, AMD EPYC 9755, Intel Xeon).", "RPBE single point, with a search for lower electronic states, 3 runs (69 to 75 atoms): 453 to 1,170 s each on 16 vCPUs (AMD EPYC, AMD EPYC 9R45, Intel Xeon).", "r²SCAN+rVV10 force constants by finite differences in the DFT code, 2 runs (69 to 75 atoms): 2,275 to 3,741 s each on 16 vCPUs (Intel Xeon).", "r²SCAN+rVV10 force constants by finite differences in the DFT code (6 atoms): 359 s on 8 vCPUs (Intel Xeon)."]}